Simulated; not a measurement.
{"formula": "In4Bi", "space_group": "Cmce", "property": "Bader charges", "method": {"name": "r²SCAN+rVV10, with Bader's analysis of the density", "program": "our DFT code", "known_error": "In our tests on over 100 crystals, our DFT code's and VASP's mean charges of an element differed by 0.01 e in the median, and by about 0.3 e at most, in perchlorates, where our DFT code's match a calculation with all the electrons."}, "notes": ["A Bader charge is not an oxidation state: in a salt it's usually smaller, and in an alloy it also counts how the atoms share the space.", "Our own script averages the atoms' charges, and gives any maximum of the density on a bond between two like atoms of a non-metal or metalloid to those atoms.", "Electrons between the atoms, as in an electride, count as an atom's unless the density has a maximum there.", "The values leave out spin–orbit coupling."], "caution": "The crystal's structure or ground state is in some doubt; see the notes after the results.", "values": {"mean_charges_e": {"In": 0.09, "Bi": -0.35}, "mean_basin_volumes_Å3": {"In": 27.3, "Bi": 34.9}}, "structure": {"cell": {"a": 14.518, "b": 6.354, "c": 6.256}, "sites": [["In", "16g", 0.1514, 0.1756, 0.3281], ["Bi", "4a", 0, 0, 0]], "relaxed_in": "r²SCAN+rVV10", "starting_structure": "a calculated one from the Alexandria database"}, "ground_state": {"method": "r²SCAN+rVV10", "program": "our DFT code", "energy_above_hull_meV_per_atom": 37, "magnetic_order": "none"}, "notes_on_the_results": {"notes": ["The remaining notes are on the crystal's structure and ground state.", "The crystal's relaxation moved far from the starting structure."]}, "run_times": {"this_property": ["Our DFT code, r²SCAN+rVV10 single point with Bader charges (10 atoms, 320 k-points): 21 s on 16 vCPUs (Intel Xeon)."]}}